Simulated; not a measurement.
{"formula": "NaCaAlF6·H2O", "space_group": "P2_1/c", "property": "relaxed structure and formation energy", "method": {"name": "r²SCAN", "program": "dft", "known_error": "On oxides and halides in our tests, it missed measured formation enthalpies by 0.07 eV per atom and volumes by 1% on average. Its competing phases and elements may have used any of our builds. Put on one zero, their energies agreed within 0.13 meV per atom in nine of ten, but about one magnetic run in fifty ended in another state."}, "notes": ["The hull is built from a list of measured and predicted phases of these elements, in the same method. Most of those were relaxed by a learned potential and then loosely by DFT, which in a few left the potential's cell as it was.", "A label such as H1 counts that element's sites, in the structure's order.", "The gap of a halide in r²SCAN is typically 25 to 35% too narrow, by our tests."], "values": {"formation_energy_eV_per_atom": -3.14, "energy_above_hull_meV_per_atom": 0, "cohesive_energy_eV_per_atom": 4.77, "band_gap_eV": 7.77, "gap_is_direct": true, "least_direct_gap_eV": 7.77, "density_g_per_cm3": 3.02, "volume_Å3_per_atom": 10.18, "magnetic_order": "none", "dimensions_of_bonding": 3, "is_polar": false, "nearest_neighbours_Å": {"O–H": 0.97, "H–F": 1.71, "Al–F": 1.79, "Ca–F": 2.29, "Na–F": 2.31}, "neighbours": {"Na": "8 F at 2.31 to 2.62 Å [2 more F at 3.13 to 3.19 Å]", "Ca": "6 F at 2.29 to 2.46 Å and 2 O at 2.48 and 2.49 Å", "Al": "6 F at 1.79 to 1.84 Å [AlF₆ octahedron, angles 86 to 94°]", "O": "2 H at 0.97 and 0.98 Å (105° apart) and 2 Ca at 2.48 and 2.49 Å (Ca–O–Ca 110°)", "H1": "1 O at 0.98 Å, facing 1 F at 1.71 Å (O–H···F 169°)", "H2": "1 O at 0.97 Å, facing 1 F at 1.97 Å (O–H···F 144°)", "F1": "1 H at 1.71 Å (bonded to another atom), 1 Al at 1.84 Å, 1 Ca at 2.31 Å and 1 Na at 2.39 Å", "F2": "1 Al at 1.80 Å, 1 Ca at 2.33 Å and 1 Na at 2.39 Å", "F3 and F5": "1 Al at 1.81 to 1.82 Å, 2 Na at 2.36 to 2.59 Å and 1 Ca at 2.35 to 2.46 Å", "F4": "1 Al at 1.79 Å and 1 Ca at 2.33 Å", "F6": "1 Al at 1.82 Å, 1 Ca at 2.29 Å and 2 Na at 2.31 and 2.62 Å"}, "shortest_distances_of_other_pairs_Å": {"Na–Al": 3.11, "Na–Ca": 3.49, "Na–Na": 3.88, "Ca–Al": 3.89}, "lowest_mixture_of_other_formulas": [{"formula": "NaCaAlF6", "space_group": "P321", "share_of_atoms": 0.375, "formation_energy_eV_per_atom": -3.828, "structure_is_from": "the Materials Project"}, {"formula": "AlF3·3H2O", "space_group": "Pc", "share_of_atoms": 0.361, "formation_energy_eV_per_atom": -1.924, "structure_is_from": "our own calculations"}, {"formula": "Na3AlF6", "space_group": "P2_1/c", "share_of_atoms": 0.139, "formation_energy_eV_per_atom": -3.403, "structure_is_from": "the Materials Project"}, {"formula": "CaF2", "space_group": "Fm-3m", "share_of_atoms": 0.125, "formation_energy_eV_per_atom": -4.245, "structure_is_from": "the Materials Project"}], "energy_above_that_mixture_meV_per_atom": -7}, "measured": ["Measured at an unlisted temperature: a = 5.563 Å, b = 5.541 Å, c = 16.115 Å and β = 96.35° (Adhikesavalu et al., Canadian Journal of Chemistry, 1985; COD 9014033). The relaxed volume is 1.1% smaller. In the measured cell, the relaxed fractional coordinates put every atom but H within 0.07 Å of its measured place, and every H within 0.30 Å. A measured place of H is often rough, above all where it was found with X-rays, which hardly see H and put it too near the atom that it is bonded to.", "Measured: density 2.981 g/cm³ (thomsenolite).", "Measured: density 2.99 g/cm³ (thomsenolite, single crystal, X-ray density from measured cell, X-ray cell).", "Measured: density 2.982 g/cm³ (thomsenolite).", "Measured: volume 10.29 Å³/atom (diffraction)."], "structure": {"cell": {"a": 5.546, "b": 5.515, "c": 16.065, "beta": 96.2}, "sites": [["Na", "4e", 0.247, 0.134, 0.2522], ["Ca", "4e", 0.3112, 0.6711, 0.4013], ["Al", "4e", 0.2171, 0.6755, 0.1394], ["O", "4e", 0.2989, 0.1577, 0.0075], ["H", "4e", 0.1926, 0.102, 0.0482], ["H", "4e", 0.2419, 0.1804, 0.4917], ["F", "4e", 0.0524, 0.5344, 0.6256], ["F", "4e", 0.064, 0.0092, 0.3733], ["F", "4e", 0.1825, 0.6984, 0.2504], ["F", "4e", 0.2406, 0.66, 0.0291], ["F", "4e", 0.4034, 0.0909, 0.6595], ["F", "4e", 0.4901, 0.6388, 0.6573]], "relaxed_in": "r²SCAN", "before_relaxation": {"source": "a measured one from the Crystallography Open Database", "space_group": "P2_1/c", "cell": {"a": 5.563, "b": 5.541, "c": 16.115, "beta": 96.35}, "sites": [["Na", "4e", 0.2455, 0.1454, 0.2516], ["Ca", "4e", 0.3106, 0.6745, 0.401], ["Al", "4e", 0.2177, 0.6796, 0.1391], ["O", "4e", 0.3008, 0.1599, 0.0059], ["H", "4e", 0.235, 0.122, 0.0583], ["H", "4e", 0.249, 0.1784, 0.4873], ["F", "4e", 0.0496, 0.5357, 0.6267], ["F", "4e", 0.0592, 0.0102, 0.3727], ["F", "4e", 0.1873, 0.6985, 0.2497], ["F", "4e", 0.2357, 0.6668, 0.0294], ["F", "4e", 0.4039, 0.0834, 0.6576], ["F", "4e", 0.488, 0.6349, 0.6563]]}}, "notes_on_the_results": {"notes": ["DFT reaches this structure both by itself and after a learned potential has taken the relaxation's first steps. No distortion of lower symmetry was looked for, except any that an order of spins or orbitals brings, so the crystal may be unstable against one.", "Through its 8 F, Na shares faces with 1 Ca and 1 Al, edges with 2 Na, 2 Ca and 2 Al, and corners with 2 Na, 1 Ca and 1 Al. Through its 2 O and 6 F, Ca shares a face with 1 Na, edges with 2 Na and 1 Ca, and corners with 1 Na and 6 Al. Through its 6 F, Al shares a face with 1 Na, edges with 2 Na, and corners with 1 Na and 6 Ca.", "The formation energy is relative to bcc Na, fcc Ca, fcc Al, O₂ molecules, H₂ molecules and F₂ molecules.", "Another structure of this formula, one from the Materials Project in space group C2/c, lies 1 meV per atom above the crystal, which counts as a tie, and has nearly the same volume.", "The relaxed crystal is itself among the listed phases, one from the Materials Project, and the Materials Project or the COD lists a sample in its space group.", "No moments survive from a start with parallel spins.", "The band gap is direct, at Γ."]}, "run_times": {"relaxation_and_ground_state": ["The learned potential PET-MAD, first guess at the structure, which DFT may not use (48 atoms): 17 s on 4 vCPUs (AMD EPYC).", "r²SCAN single point, 3 runs (48 atoms): from 13 s (24 k-points, spin-polarised) to 18 s (100 k-points) on 16 vCPUs (AMD EPYC), summing to 47 s.", "r²SCAN relaxation, 2 runs (48 atoms): 14 s (24 k-points, 5 steps) and 14 s (12 k-points, 6 steps) on 16 vCPUs (AMD EPYC).", "r²SCAN single point with band energies, 2 runs (48 atoms, 24 k-points): 12 s (bands at 16 k-points) and 21 s (bands at 50 k-points) on 16 vCPUs (AMD EPYC).", "Together these used 30 vCPU-minutes."]}}